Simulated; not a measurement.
{"formula": "RbTl(HF2)2", "space_group": "I422", "property": "refractive index and optical absorption", "method": {"name": "r²SCAN by independent particles, moved to HSE06's gap, without excitons, local fields, phonons or spin–orbit coupling", "program": "dft", "known_error": "In our tests on 54 crystals with direct gaps over 1.2 eV, it missed the refractive index measured below the gap by 3% on average, while Abbe numbers were about a quarter too high, and absorption near the edge was often only half the measured."}, "notes": ["If p, d or f levels of Tl form a band edge, spin–orbit coupling mixes them, which can shrink the spread between polarisations.", "The onsets share the error of HSE06's gap. In our tests on ten halides of Tl or Pb, HSE06 without spin–orbit coupling missed the measured gap by 0.3 eV on average, either way.", "In our tests on five halides of Tl or Pb, HSE06's gap with the coupling was 0.4 to 1.0 eV narrower than the measured one.", "Coordinates of k are in the reciprocal axes of the conventional cell.", "The remaining notes are on the crystal's structure and ground state.", "Without spin–orbit coupling, the gap in r²SCAN of a halide of Tl or Pb is typically about 10% too narrow.", "With spin–orbit coupling a gap in r²SCAN is usually too narrow, so it needn't be nearer the real one than the gap without."], "caution": "Some of these results are doubtful; see the notes after them.", "structure": {"cell": {"a": 5.808, "c": 7.261}, "sites": [["Rb", "2a", 0, 0, 0], ["Tl", "2b", 0, 0, 0.5], ["H", "4d", 0, 0.5, 0.25], ["F", "8j", 0.1387, 0.6387, 0.25]], "relaxed_in": "r²SCAN", "starting_structure": "a calculated one from the Open Quantum Materials Database"}, "values": {"refractive_index_at_long_wavelengths": 1.57, "electronic_permittivity": 2.47, "refractive_index_at_589_nm": 1.59, "birefringence_at_long_wavelengths": 0.007, "birefringence_at_589_nm": 0.007, "abbe_number": 44, "onset_of_direct_absorption_at_1_per_μm_eV": 6.74, "onset_above_band_gap_eV": 0.65, "onset_of_direct_absorption_at_10_per_μm_eV": 6.77, "direct_absorption_at_589_nm_per_μm": 0, "efficiency_of_an_ideal_solar_cell_0.5_μm_thick_by_direct_absorption_percent": 0.0}, "ground_state": {"method": "r²SCAN", "program": "dft", "energy_above_hull_meV_per_atom": 1, "magnetic_order": "none"}, "notes_on_the_results": {"notes": ["Every transition is moved up by 0.84 eV, which makes the least direct gap 6.74 eV, as in HSE06. The band gap in HSE06 is 6.09 eV, and without phonons nothing is absorbed between the two.", "The transition across r²SCAN's least direct gap, at the zone-boundary point k = (0.5, 0.5, 0), is allowed: its Kane energy 2|p|²/m is 3.27 eV, as a mean over polarisations (4.9 across c and 0.00 along c).", "Some polarisation reaches 1 per μm at 6.74 eV, and at 6.84 eV all of them do, a spread of 0.10 eV. By axis, it is first reached at 6.74 eV across c and 6.84 eV along c.", "Up to 14 eV, the mean ε₂, smoothed by 0.1 eV, has peaks of 5.1 at 7.1 eV, 2.1 at 9.3 eV and 1.0 at 11.5 eV.", "Spin–orbit coupling, which is left out, narrows the least direct gap by 0.68 eV, and may move the onsets by as much."]}, "run_times": {"this_property": ["HSE06 single point with band energies (8 atoms, 75 k-points, bands at 5 k-points): 16 s on 16 vCPUs (Intel Xeon).", "r²SCAN single point with independent-particle optics (8 atoms, 5×5×5 k-mesh, 54 bands, k·p interpolation between the k-points): 22 s on 4 vCPUs (Intel Xeon).", "r²SCAN single point with independent-particle optics (8 atoms, 5×5×5 k-mesh, 1 k-point for the optics, 18 empty bands): 8 s on 4 vCPUs (Intel Xeon).", "Together these used 6.3 vCPU-minutes."]}}